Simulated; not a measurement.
{"formula": "Bi2WO6", "space_group": "Pca2_1", "property": "large polarons", "method": {"name": "r²SCAN, by Fröhlich's model and Feynman's solution of it, from the band masses, the Born charges and the vibrations at Γ", "program": "dft", "known_error": "In our tests on six simple semiconductors and halides, the electrons' coupling lay within 20% of the value that follows from measurements in five (listed by Devreese, arXiv:cond-mat/0004497) and was half of it in CuCl (whose measured phonon we took from memory), and holes, edges of d or f bands and compounds of Pb, Bi or Po weren't tested."}, "notes": ["Spin–orbit coupling is left out. Where an edge is made of the levels of Bi or W, other than s levels, it can change that carrier's mass severalfold, and the other values change with the mass.", "Masses are in electron masses, at the polar phonons' energy from each band edge, and α is the Fröhlich coupling. The model leaves out short-range forces, which can trap a carrier whatever its α.", "Here k is in the reciprocal vectors of the cell that is given."], "structure": {"cell": {"a": 5.48, "b": 16.569, "c": 5.5}, "sites": [["Bi", "4a", 0.0228, 0.0768, 0], ["Bi", "4a", 0.0242, 0.5768, 0.4917], ["W", "4a", -0.0042, 0.7503, 0.0297], ["O", "4a", 0.0701, 0.1422, 0.6092], ["O", "4a", 0.0755, 0.643, 0.0977], ["O", "4a", 0.2149, 0.7694, 0.7952], ["O", "4a", 0.2283, 0.2688, 0.8498], ["O", "4a", 0.2356, 1.0003, 0.2863], ["O", "4a", 0.2352, 0.5005, 0.7766]], "relaxed_in": "r²SCAN", "starting_structure": "a measured one from the Crystallography Open Database"}, "values": {"electron_frohlich_coupling": null, "electron_polaron_binding_meV": null, "electron_polaron_mass_m_e": null, "hole_frohlich_coupling": 5.62, "hole_polaron_binding_meV": null, "hole_polaron_mass_m_e": null, "mean_longitudinal_polar_phonon_meV": 54}, "ground_state": {"method": "r²SCAN", "program": "dft", "energy_above_hull_meV_per_atom": 0, "magnetic_order": "none"}, "notes_on_the_results": {"notes": ["ε∞ is 5.68 and ε₀ is 41.2, and 1/ε∞ − 1/ε₀, as a mean over directions, is 0.152. The longitudinal polar modes that screen most lie between 13 and 102 meV. One mean stands for them only roughly.", "Electrons, at a point near k = (0.06, 0, 0): by our interpolation, one of their bands is flat, or curves the other way, in some direction, so no mass is given, and the model isn't applied.", "Holes, at Γ: the conductivity mass is 4.5, and α uses ⟨√m⟩² = 4.8. Summed over the polar modes, α is 5.62, and with a mean phonon of 54 meV the length √(ħ/2mω) is 3.9 Å. The polaron is bound by 333 meV, and its mass is 27. With the band's anisotropy, the coupling adds to the polaron's mass, to first order, as α = 6.24 would in a round band. By direction and band, the masses run from about 2.2 to 8.6 or more, so one mass stands for them only roughly. The polaron's binding and mass count as no value, since so strongly coupled a carrier may well trap itself and hop, which a large polaron's model doesn't describe.", "Each band within 0.12 eV of an edge is calculated out to 0.4 Å⁻¹ from it, and interpolated smoothly between the calculated directions. The conductivity mass is from the carriers' mean squared speed in those bands, by Boltzmann's weights. Their kT is set to two fifths of the phonons' energy, so that a parabolic band's current would be carried at that energy.", "For the coupling and the range of masses, a band is taken as a parabola in each direction, which understates α and the polaron's mass where it flattens further out. Where it doesn't reach the phonons' energy, the parabola is fitted where it comes nearest to that, and is rough. In the coupling, a split-off band counts by its Boltzmann factor at 300 K, or is left out if it's over 0.04 eV away and flat in some direction. A polaron's mass is the conductivity mass times the factor that Feynman's whole solution gives for the ellipsoid that best fits its band.", "The remaining notes are on the crystal's structure and ground state.", "Without spin–orbit coupling, a wide gap in r²SCAN of an oxide of Bi is typically within about 10% of the measured edge of absorption."]}, "run_times": {"this_property": ["r²SCAN DFPT Γ-point phonons, permittivity and Born charges with their ground state (36 atoms, 32 k-points, further k-points of its own for the field's response): 10 s on one H100 GPU.", "r²SCAN single point with band energies, 3 runs (36 atoms, 18 k-points): from 43 s (bands at 56 k-points) to 85 s (bands at 169 k-points) on 16 vCPUs, summing to 3.2 min.", "r²SCAN single point with band energies (36 atoms, 18 k-points, bands at 1 k-point): 33 s on 4 vCPUs (AMD EPYC).", "Together these used 53 vCPU-minutes and 10 s of an H100."]}}